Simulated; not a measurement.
{"formula": "TiMn2B4", "space_group": "Immm", "property": "Bader charges", "method": {"name": "r²SCAN, with Bader's analysis of the density", "program": "our DFT code", "known_error": "In our tests on over 100 crystals, our DFT code's and VASP's mean charges of an element differed by 0.01 e in the median, and by about 0.3 e at most, in perchlorates, where our DFT code's match a calculation with all the electrons."}, "notes": ["A Bader charge is not an oxidation state: in a salt it's usually smaller, and in an alloy it also counts how the atoms share the space.", "Our own script averages the atoms' charges, and gives any maximum of the density on a bond between two like atoms of a non-metal or metalloid to those atoms.", "Electrons between the atoms, as in an electride, count as an atom's unless the density has a maximum there.", "The remaining notes are on the crystal's structure and ground state.", "r²SCAN can give a metal moments that are too large, or that the real one lacks, and can choose the wrong order."], "structure": {"cell": {"a": 2.978, "b": 3.111, "c": 12.845}, "sites": [["Ti", "2a", 0, 0, 0], ["Mn", "4j", 0.5, 0, 0.1874], ["B", "4i", 0, 0, 0.4313], ["B", "4j", 0.5, 0, 0.3573]], "relaxed_in": "r²SCAN", "starting_structure": "a calculated one, made by putting other elements into a structure from the Materials Project or the Crystallography Open Database and relaxing it with the learned potential PET-OMat"}, "values": {"mean_charges_e": {"Ti": 1.54, "Mn": 0.71, "B": -0.74}, "mean_basin_volumes_Å3": {"Ti": 7.9, "Mn": 9.3, "B": 8.2}}, "ground_state": {"method": "r²SCAN", "program": "our DFT code", "energy_above_hull_meV_per_atom": 31, "magnetic_order": "ferromagnetic"}, "run_times": {"this_property": ["Our DFT code, r²SCAN single point with Bader charges (7 atoms, 1,536 k-points, spin-polarised): 24 s on 16 vCPUs (AMD EPYC)."]}}